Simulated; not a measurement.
{"formula": "Zn3WN4", "space_group": "Pmn2_1", "property": "point defect", "of": {"defect": "interstitial H"}, "method": {"name": "DD-RSH-CAM supercell at one k-point, with the atoms held where r²SCAN left them after a search in PBEsol, and corrected for its size", "program": "VASP 6.6.1, with our DFT code for the band gap and the permittivities, and pydefect 0.10.1 for the correction", "known_error": "Hydrogen's levels were 0.13 eV from measured ones on average in eight semiconductors, though in wide gaps it came out deep where a shallow state is also seen."}, "notes": ["Charges from +1 to −1 were calculated, in a supercell of 64 atoms whose images lie 10.1 Å apart. There, at one mean-value k-point, away from Γ, VASP relaxed twelve defect structures with PBEsol, and then, with r²SCAN, the best at each charge that the defect held. A relaxation stops, often at its first step in the second functional, once it is predicted to gain under 4 meV more in the first or 8 meV in the second, and that gain is counted. One that runs out of steps may have up to 50 meV left. The size correction (after Kumagai and Oba) uses a static permittivity of 11.4 to 13.6 by axis.", "VASP then ran DD-RSH-CAM on four of the defect's structures and on the perfect cell, with the atoms held. Those are the states that were stable in r²SCAN or might become so, and the hybrid hasn't tested any other charge. The valence-band top is the perfect cell's highest level, moved by r²SCAN's step from its k-point to the true top, and the gap of 4.2 eV is DD-RSH-CAM's by our DFT code. These values leave out spin–orbit coupling, which hardly changes the ground state's gap. DD-RSH-CAM's share of exact exchange falls from 100% at short range to 16% at long range, which is the inverse of the crystal's electronic permittivity, and is half way between at 0.3 Å. Where a band edge is made of d levels whose shell isn't full, DD-RSH-CAM's gap can be far too wide: by 1 to 3 eV in the monoxides from MnO to NiO (Liu et al., 2020, J. Phys.: Condens. Matter 32, 015502). In our tests it is 0.7 eV too wide in TiO₂, whose shell is empty, and in LiCoO₂, whose cobalt has no moment, it is 6.5 eV where HSE06 gives 4.2.", "Only its likeliest places were calculated, so a lower one may have been missed. Only the nearest neighbours are listed, so longer bonds may be left out.", "The remaining notes are on the crystal's structure and ground state.", "The gap in r²SCAN is typically 20 to 30% too narrow, by our tests."], "values": {"host_band_gap_eV": 4.21, "stable_charges": [1, -1], "transition_levels": [{"charges": "+1/-1", "above_valence_band_eV": 3.01, "below_conduction_band_eV": 1.2}]}, "structure": {"cell": {"a": 6.514, "b": 5.634, "c": 5.309}, "sites": [["Zn", "2a", 0, 0.1676, 0], ["Zn", "4b", 0.2487, 0.3324, 0.4993], ["W", "2a", 0, 0.83, 0.5], ["N", "2a", 0, 0.1433, 0.6163], ["N", "2a", 0, 0.8292, 0.1498], ["N", "4b", 0.2366, 0.6735, 0.6159]], "relaxed_in": "r²SCAN", "starting_structure": "a calculated one from the Materials Project"}, "ground_state": {"method": "r²SCAN", "program": "our DFT code", "energy_above_hull_meV_per_atom": 0, "magnetic_order": "none"}, "notes_on_the_results": {"notes": ["As the Fermi level rises through the gap, the defect's charge goes from +1 to −1. (+1/−1) lies 3.01 eV above the valence-band top and 1.20 eV below the conduction-band bottom. It takes more than one electron at once (negative U), and there the charge 0 lies 0.40 eV higher.", "Counting from the valence-band top, the study from r²SCAN's energies, in HSE06's gap of 3.8 eV, has (+1/−1) at 2.60 eV. That puts (+1/−1) 1.25 eV below HSE06's conduction-band bottom.", "At a charge of +1, it has 1 N at 1.03 Å, and one Zn atom has moved 0.8 Å away from it. At a charge of −1, it has 1 W at 1.87 Å and 2 Zn at 1.88 Å."]}, "run_times": {"this_property": ["Our DFT code, r²SCAN DFPT permittivity and Born charges with their ground state (16 atoms, 48 k-points, further k-points of its own for the field's response): 59 s on 4 vCPUs (Intel Xeon Platinum 8259CL).", "Our DFT code, RPA@r²SCAN dielectric matrix at one q-point with its ground state (16 atoms, 2 k-points, 813 empty bands, 150 eV screening cutoff): 18 s on 16 vCPUs (AMD EPYC).", "Our DFT code, DD-RSH-CAM single point (16 atoms, 54 k-points): 41 s on 16 vCPUs (AMD EPYC).", "Our DFT code, DD-RSH-CAM's screened stand-in single point with band energies (16 atoms, 54 k-points, bands at 6 k-points): 2.0 min on 16 vCPUs (AMD EPYC).", "Our DFT code, r²SCAN single point (16 atoms, 48 k-points): 11 s on 4 vCPUs (AMD EPYC).", "Our DFT code, HSE06 single point with band energies (16 atoms, 54 k-points, bands at 6 k-points): 1.8 min on 16 vCPUs (AMD EPYC).", "Our DFT code, r²SCAN single point with band energies (16 atoms, 108 k-points, bands at 4 k-points): 21 s on 4 vCPUs (AMD EPYC).", "Our DFT code, r²SCAN DFPT Γ-point phonons, permittivity and Born charges with their ground state (16 atoms, 48 k-points, further k-points of its own for the field's response): 45 s on 16 vCPUs (AMD EPYC).", "pydefect, finite-size charge corrections, 19 runs: 2 to 4 s each on 4 vCPUs, summing to 48 s.", "Its runs, timed or not, include those on the perfect crystal, and the semilocal search for the defect's structures."]}}